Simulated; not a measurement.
{"formula": "P4ON6", "space_group": "Pnnm", "property": "point defect", "of": {"defect": "interstitial Cu"}, "method": {"name": "HSE06 supercell at one k-point, with the atoms held where r²SCAN left them after a search in PBEsol, and corrected for its size", "program": "VASP 6.6.1, with our DFT code for the band gap and the permittivities, and pydefect 0.10.1 for the correction", "known_error": "This sort of defect wasn't checked systematically, but donors' levels deeper than 0.1 eV were 0.3 eV from measured ones on average, and anion vacancies' 0.5 eV."}, "notes": ["Charges from +3 to −3 were calculated, in a supercell of 88 atoms whose images lie 11.5 Å apart. There, at one mean-value k-point, away from Γ, VASP relaxed 18 defect structures with PBEsol, and then, with r²SCAN, the best at each charge that the defect held. A relaxation stops, often at its first step in the second functional, once it is predicted to gain under 4 meV more in the first or 8 meV in the second, and that gain is counted. One that runs out of steps may have up to 50 meV left. The size correction (after Kumagai and Oba) uses a static permittivity of 6.0 to 7.6 by axis.", "The study in r²SCAN has these doubts. A charge more negative than −1 would be unusual for this defect, and isn't counted. Its last electrons may be trapped on the host's atoms beside it. Whether a charge more negative than −1 is stable isn't known, since that turns on an energy that this method can't give. The hybrid ran only on its structures, so a level beside a charge of −3 isn't settled here either.", "Where Cu has a partly filled d or f shell, its levels are less sure, since its structures and spins come from semilocal functionals, and a hybrid too can misplace such a shell.", "Each charge's spin was chosen at a k-point that splits degenerate levels, and in PBEsol unless another came close there, so a higher one may be the true one. Only its likeliest places were calculated, so a lower one may have been missed. Only the nearest neighbours are listed, so longer bonds may be left out.", "The remaining notes are on the crystal's structure and ground state.", "The gap in r²SCAN is typically 20 to 30% too narrow, by our tests."], "caution": "Some of these results are doubtful; see the notes after them.", "structure": {"cell": {"a": 6.115, "b": 6.859, "c": 6.839}, "sites": [["P", "4e", 0, 0, 0.1859], ["P", "4g", 0.2057, 0.36, 0], ["O", "2c", 0, 0.5, 0], ["N", "4g", 0.1021, 0.137, 0], ["N", "8h", 0.1754, 0.8795, 0.2986]], "relaxed_in": "r²SCAN", "starting_structure": "a calculated one from the Materials Project"}, "values": {"host_band_gap_eV": 6.02, "stable_charges": [2, 1, -1], "further_charges_may_be_stable": true, "transition_levels": [{"charges": "+2/+1", "above_valence_band_eV": 0.33, "below_conduction_band_eV": 5.69}, {"charges": "+1/-1", "above_valence_band_eV": 3.64, "below_conduction_band_eV": 2.38}]}, "ground_state": {"method": "r²SCAN", "program": "our DFT code", "energy_above_hull_meV_per_atom": 0, "magnetic_order": "none"}, "notes_on_the_results": {"notes": ["VASP then ran HSE06 on six of the defect's structures and on the perfect cell, with the atoms held. Those are the states that were stable in r²SCAN or might become so, with any other spin that lay lowest in PBEsol but that neither of the two could hold, and the hybrid hasn't tested any other charge. The valence-band top is the perfect cell's highest level, moved by r²SCAN's step from its k-point to the true top, and the gap of 6.0 eV is HSE06's by our DFT code.", "As the Fermi level rises through the gap, the defect's charge seems to go from +2 to +1, then −1, then −3. (+2/+1) lies 0.33 eV above the valence-band top and 5.69 eV below the conduction-band bottom. (+1/−1) lies 3.64 eV above the valence-band top and 2.38 eV below the conduction-band bottom. It takes more than one electron at once (negative U), and there the charge 0 lies 1.06 eV higher. (−1/−3) isn't settled, and came out 4.65 eV above the valence-band top and 1.37 eV below the conduction-band bottom. It takes more than one electron at once (negative U), and there the charge −2 lies 0.37 eV higher.", "Counting from the valence-band top, the study from r²SCAN's energies, in the same gap, has (+2/+1) at 0.59 eV; (+1/−1) at 3.51 eV; (−1/−3) at 4.53 eV. Not all of that study's levels are settled.", "At a charge of +1, it has 3 N at 2.00 to 2.14 Å. At a charge of +2, with one unpaired electron and 73% of the atoms' spin on one Cu, it has 3 N at 1.97 to 2.01 Å. At a charge of −1, it has 1 N at 1.95 Å and 1 P at 2.11 Å, and one P atom has moved 0.9 Å towards it. At a charge of −3, it has 2 P at 2.15 Å and 1 N at 2.18 Å, and 2 P atoms have moved 0.8 to 0.9 Å towards it.", "In the study in r²SCAN, the last hole at a charge of +2 is bound hardly more deeply, if at all, than one that traps itself in the perfect crystal, which gains 0.50 eV with its self-interaction avoided. So it may belong or pass to the host, and that charge may not be stable. HSE06 often makes so wide a gap too narrow, by a few tenths of an eV or, in the widest, by over 2 eV, so levels may lie further from one edge or both than is given, and one just inside the true gap may be missed."]}, "run_times": {"this_property": ["Our DFT code, r²SCAN single point (22 atoms, 36 k-points): 8 s on 4 vCPUs (AMD EPYC).", "Our DFT code, HSE06 single point with band energies (22 atoms, 3×3×3 k-mesh, bands at 7 k-points): 84 s on 16 vCPUs (AMD EPYC).", "Our DFT code, r²SCAN single point with band energies (22 atoms, 90 k-points, bands at 4 k-points): 13 s on 4 vCPUs (AMD EPYC).", "Our DFT code, r²SCAN DFPT Γ-point phonons, permittivity and Born charges with their ground state (22 atoms, 36 k-points, further k-points of its own for the field's response): 30 s on 16 vCPUs (AMD EPYC).", "pydefect, finite-size charge corrections, 28 runs: 2 to 3 s each on 4 vCPUs, summing to 58 s.", "Its runs, timed or not, include those on the perfect crystal, and the semilocal search for the defect's structures."]}}